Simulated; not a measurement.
{"formula": "CaRh2Si2", "space_group": "I4/mmm", "property": "Seebeck coefficient against doping and temperature", "of": {"carriers": "electrons"}, "method": {"name": "Boltzmann equation at a constant relaxation time, on HSE06's bands with spin–orbit coupling, as our own script fitted them to its levels and r²SCAN's", "program": "The DFT code and BoltzTraP2 26.3.1", "known_error": "In our tests on five undoped semimetals at 300 K, it had the wrong sign in two, and missed the measured coefficients by 8 to 79 μV/K, while it gave another, Fe₂VAl, a false gap of about 1 eV. In later tests with the DFT code on ScAs and WSi₂, whose bands overlap by over 1 eV, it had the right signs, and missed their small coefficients by up to 7 μV/K. Our only test on a doped crystal whose bands overlap by over 0.1 eV in r²SCAN was Cu₃SbSe₄, which is really a semiconductor, and there it missed measured coefficients by up to 370 μV/K."}, "notes": ["Each mass is that of one parabolic band with as many electrons and the same conductivity or Seebeck coefficient. Those are of the electrons alone, and count the undoped crystal's own among them.", "The values without an axis are for grains of all orientations side by side.", "While one sign of carrier conducts, the coefficient depends on how the relaxation time changes with energy, and not on its length. The second set of values has scattering in proportion to the density of states, which in doped crystals missed measurements by more, nearly always falling short, and sometimes had the wrong sign. Among undoped semimetals it had the measured sign in CoSi, NbP, NbAs, TaAs and ScAs, but on r²SCAN's bands not in Fe₂VAl.", "Doping only moves the Fermi level in the static crystal's bands, which is crude at 10²¹ per cm³. Phonon drag and polarons are left out, and whether the crystal can be so doped or so heated isn't calculated."], "caution": "Some of these results are doubtful; see the notes after them.", "values": {"net_doping_per_cm3": [1e+18, 1e+19, 1e+20, 1e+21], "seebeck_coefficient_microvolt_per_K": {"300 K": [1, 1, 1, 1], "600 K": [2, 2, 2, 3], "900 K": [3, 3, 3, 4]}, "seebeck_coefficient_with_scattering_by_density_of_states_microvolt_per_K": {"300 K": [2, 2, 2, 4], "600 K": [4, 5, 5, 8], "900 K": [6, 6, 6, 11]}, "seebeck_coefficient_by_axis_microvolt_per_K": {"a": {"300 K": [1, 1, 1, 1], "600 K": [1, 1, 1, 2], "900 K": [2, 2, 2, 2]}, "c": {"300 K": [1, 1, 1, 2], "600 K": [2, 2, 2, 3], "900 K": [3, 3, 3, 5]}}, "conductivity_over_relaxation_time_1e18_per_ohm_m_s": {"300 K": [520, 520, 520, 510], "600 K": [520, 520, 520, 510], "900 K": [520, 520, 520, 510]}, "conductivity_over_relaxation_time_by_axis_1e18_per_ohm_m_s": {"a": {"300 K": [400, 400, 400, 400], "600 K": [400, 400, 400, 400], "900 K": [400, 400, 400, 400]}, "c": {"300 K": [750, 750, 750, 740], "600 K": [750, 750, 750, 740], "900 K": [740, 740, 740, 730]}}, "undoped_seebeck_coefficient_microvolt_per_K": {"300 K": 1, "600 K": 2, "900 K": 3}, "undoped_seebeck_coefficient_with_scattering_by_density_of_states_microvolt_per_K": {"300 K": 2, "600 K": 4, "900 K": 6}, "undoped_seebeck_coefficient_by_axis_microvolt_per_K": {"a": {"300 K": 1, "600 K": 1, "900 K": 2}, "c": {"300 K": 1, "600 K": 2, "900 K": 3}}, "undoped_conductivity_over_relaxation_time_1e18_per_ohm_m_s": {"300 K": 520, "600 K": 520, "900 K": 520}, "undoped_conductivity_over_relaxation_time_by_axis_1e18_per_ohm_m_s": {"a": {"300 K": 400, "600 K": 400, "900 K": 400}, "c": {"300 K": 750, "600 K": 750, "900 K": 740}}, "undoped_carriers_of_each_sign_per_cm3": {"300 K": 5.8e+21, "600 K": 5.8e+21, "900 K": 5.8e+21}, "fermi_level_above_the_conduction_band_bottom_eV": {"300 K": [1.31, 1.31, 1.32, 1.38], "600 K": [1.31, 1.31, 1.31, 1.38], "900 K": [1.31, 1.31, 1.31, 1.38]}, "conductivity_mass_in_electron_masses": {"300 K": [0.77, 0.77, 0.77, 0.81], "600 K": [0.77, 0.77, 0.78, 0.81], "900 K": [0.77, 0.77, 0.78, 0.81]}, "seebeck_mass_in_electron_masses": {"300 K": [0.5, 0.5, 0.5, 0.52], "600 K": [0.51, 0.51, 0.51, 0.54], "900 K": [0.53, 0.53, 0.53, 0.56]}, "overlap_of_these_bands_eV": 2.38}, "structure": {"cell": {"a": 4.072, "c": 10.013}, "sites": [["Ca", "2a", 0, 0, 0], ["Rh", "4d", 0, 0.5, 0.25], ["Si", "4e", 0, 0, 0.3726]], "relaxed_in": "r²SCAN", "starting_structure": "a calculated one from the Materials Project"}, "ground_state": {"method": "r²SCAN", "program": "dft", "energy_above_hull_meV_per_atom": 0, "magnetic_order": "none"}, "notes_on_the_results": {"notes": ["The bands are r²SCAN's, corrected by a fit to HSE06's own levels at 100 k-points. Near the edges the fit misses a point that is left out of it by about 19 meV, on average.", "The bands have an overlap of 2.38 eV, against an overlap of 2.01 eV in r²SCAN with spin–orbit coupling. A narrow gap or an overlap can change much with the method, and these results with it.", "Within 0.3 eV of their bottom, the conduction bands have minima at the zone-boundary point k = (0.5, 0.5, 0.5) (2 valleys). Here k is in the reciprocal axes of the conventional cell. Valleys with a barrier of under 15 meV between them count as one.", "BoltzTraP2 interpolated the bands from 827 k-points that symmetry leaves distinct, and misses further points in and around the overlap by about 10 meV.", "If the real crystal has a gap, even HSE06 may leave it too narrow or closed, since the structure was relaxed without one, which can move the bonds that set it.", "The undoped crystal's own electrons and holes change the coefficient by 10 μV/K or more up to 10²¹ per cm³ at 300 K, up to 10²¹ at 600 K and up to 10²¹ at 900 K, and the second set's often at heavier doping and lower temperature too. Those values, of which some even have their sign reversed, hang on the overlap, and on giving electrons and holes the same relaxation time.", "The undoped values hang on the overlap, and the coefficient above all on the assumption that electrons and holes have the same relaxation time.", "No doping that was calculated gives the coefficient the carriers' own sign, so they have no power factor."]}, "run_times": {"this_property": ["r²SCAN+SOC single point with band energies, 9 runs (5 atoms, 600 k-points): from 10 s (bands at 60 k-points) to 16 s (bands at 127 k-points) on 16 vCPUs (AMD EPYC), summing to 1.9 min.", "r²SCAN+SOC single point with band energies, 2 runs (5 atoms, 600 k-points): 15 s (bands at 14 k-points) and 17 s (bands at 12 k-points) on 4 vCPUs (AMD EPYC).", "Gaussian-process model of a hybrid's correction to the bands, 5 runs: 1 to 2 s each on 4 vCPUs (AMD EPYC), summing to 8 s.", "HSE06+SOC single point with band energies, 4 runs (5 atoms, 75 k-points, light settings): from 2.6 min (bands at 20 k-points) to 5.1 min (bands at 28 k-points) on 16 vCPUs (AMD EPYC), summing to 16 min.", "BoltzTraP2, band interpolation and Boltzmann transport (5 atoms, 9 bands, 827 irreducible k-points): 47 s on 4 vCPUs (AMD EPYC).", "BoltzTraP2, band interpolation and search for valleys (5 atoms, 9 bands, 827 irreducible k-points): 41 s on 4 vCPUs (AMD EPYC).", "Together these used 4.8 vCPU-hours."]}}